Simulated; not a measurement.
{"formula": "Np2H2BrCl3", "space_group": "Pm", "property": "Bader charges", "method": {"name": "r²SCAN+rVV10, with Bader's analysis of the density", "program": "our DFT code", "known_error": "In our tests on over 100 crystals, our DFT code's and VASP's mean charges of an element differed by 0.01 e in the median, and by about 0.3 e at most, in perchlorates, where our DFT code's match a calculation with all the electrons."}, "notes": ["Sites are numbered by element in the order of the structure's list, and are given only where an element's atoms differ by 0.05 e or more.", "A Bader charge is not an oxidation state: in a salt it's usually smaller, and in an alloy it also counts how the atoms share the space.", "Our own script averages the atoms' charges, and gives any maximum of the density on a bond between two like atoms of a non-metal or metalloid to those atoms.", "The values leave out spin–orbit coupling.", "The remaining notes are on the crystal's structure and ground state.", "A partly filled 5f shell has several states in r²SCAN, and a calculation can end in one that is up to 0.1 eV per atom above the lowest, with another gap and another ranking of the magnetic orders. An order of the 5f electrons can distort a crystal far more here than it really does: in our tests it strained a cubic one by 3.5%.", "The ground state's moments on neptunium are the spins alone, without the orbital moments that spin–orbit coupling brings. The real moments on neptunium, and their order, may be quite different, or they may vanish.", "r²SCAN puts the filled 5f levels of neptunium too high and the empty ones too low, so the real gap may be much wider than r²SCAN's, as it was by 1.5 to 2 eV in our tests of three dioxides.", "With spin–orbit coupling a gap in r²SCAN+rVV10 is usually too narrow, so it needn't be nearer the real one than the gap without.", "r²SCAN+rVV10 can choose the wrong magnetic order, or give one to a crystal that really has none."], "structure": {"cell": {"a": 6.772, "b": 3.911, "c": 13.182, "beta": 90}, "sites": [["Np", "1a", 0, 0, 0], ["Np", "1a", 0.0003, 0, 0.4787], ["Np", "1b", 0.5003, 0.5, 0.479], ["Np", "1b", 0.5001, 0.5, 0.9821], ["H", "1a", 0.3325, 0, 0.9886], ["H", "1a", 0.6678, 0, 0.483], ["H", "1b", 0.1678, 0.5, 0.4831], ["H", "1b", 0.8324, 0.5, 0.9941], ["Br", "1a", 0.3334, 0, 0.6294], ["Br", "1b", 0.834, 0.5, 0.6288], ["Cl", "1a", 0.3338, 0, 0.3455], ["Cl", "1a", 0.6571, 0, 0.1241], ["Cl", "1a", 0.6766, 0, 0.8545], ["Cl", "1b", 0.1569, 0.5, 0.859], ["Cl", "1b", 0.1764, 0.5, 0.1285], ["Cl", "1b", 0.8335, 0.5, 0.3448]], "relaxed_in": "r²SCAN+rVV10", "starting_structure": "a calculated one from the Open Quantum Materials Database"}, "values": {"mean_charges_e": {"Np": 1.94, "H": -0.58, "Br": -0.63, "Cl": -0.7}, "charges_of_unlike_sites_e": {"Np1": 1.97, "Np2": 1.91, "Np3": 1.91, "Np4": 1.97}, "mean_basin_volumes_Å3": {"Np": 19.5, "H": 7.1, "Br": 33.4, "Cl": 29.2}}, "ground_state": {"method": "r²SCAN+rVV10", "program": "our DFT code", "energy_above_hull_meV_per_atom": 0, "magnetic_order": "ferrimagnetic"}, "notes_on_the_results": {"notes": ["The remaining notes are on the crystal's structure and ground state.", "The crystal's relaxation began in space group P3m1 with 8 atoms in the primitive cell, and didn't keep that symmetry.", "Its opposed Np moments are equal, as in an antiferromagnet, and it counts as ferrimagnetic only because no symmetry relates their sites.", "Against the structure on which the magnetic orders were first compared, the lowest one's relaxation shifts atoms by up to 0.12 Å."]}, "run_times": {"this_property": ["Our DFT code, r²SCAN+rVV10 single point with Bader charges (16 atoms, 144 k-points, spin-polarised): 7.9 min on 16 vCPUs (Intel Xeon)."]}}